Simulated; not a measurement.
{"formula": "KPuH2Br8", "space_group": "P-1", "property": "band gap", "method": {"name": "HSE06, without phonons or spin–orbit coupling", "program": "dft", "known_error": "We have no test on such magnets, and in our tests on four magnetic dioxides of actinides HSE06 missed the measured gap by 0.3 eV on average."}, "notes": ["Whether the gap is direct is judged in the zone of the magnetic cell, which is twice as large as the crystal's primitive cell and folds its bands.", "Spin–orbit coupling, which is left out, splits a partly filled f shell, and may change this gap markedly.", "The remaining notes are on the crystal's structure and ground state.", "A partly filled 5f shell has several states in r²SCAN, and a calculation can end in one that is up to 0.1 eV per atom above the lowest, with another gap and another ranking of the magnetic orders.", "r²SCAN puts the filled 5f levels of plutonium too high and the empty ones too low, so the real gap may be much wider than r²SCAN's, as it was by 1.5 to 2 eV in our tests of three dioxides.", "r²SCAN+rVV10 can choose the wrong magnetic order, or give one to a crystal that really has none."], "caution": "The crystal's structure or ground state is in some doubt; see the notes after the results.", "structure": {"cell": {"a": 6.686, "b": 6.967, "c": 9.131, "alpha": 114.07, "beta": 94.02, "gamma": 101.88}, "sites": [["K", "1a", 0, 0, 0], ["Pu", "1b", 0, 0, 0.5], ["H", "2i", 0.4614, 0.5324, 0.7982], ["Br", "2i", 0.0592, 0.7086, 0.2143], ["Br", "2i", 0.1525, 0.79, 0.6513], ["Br", "2i", 0.3807, 0.2506, 0.5405], ["Br", "2i", 0.5107, 0.7311, 0.9485]], "relaxed_in": "r²SCAN+rVV10", "starting_structure": "a calculated one from the Alexandria database"}, "values": {"band_gap_eV": 1.55, "gap_type": "indirect, but nearly direct", "least_direct_gap_eV": 1.57, "band_gap_with_spin_orbit_eV": null}, "ground_state": {"method": "r²SCAN+rVV10", "program": "dft", "energy_above_hull_meV_per_atom": 62, "band_gap_eV": 0.86, "band_gap_with_spin_orbit_eV": 0.95, "magnetic_order": "antiferromagnetic"}, "notes_on_the_results": {"notes": ["HSE06 with spin–orbit coupling isn't set up here for magnets. The change that the coupling makes in r²SCAN+rVV10 would leave a gap of 1.64 eV, but what it does to this partly filled shell there needn't hold in HSE06.", "The remaining notes are on the crystal's structure and ground state.", "The crystal's relaxation moved far from the starting structure.", "The ground state's moments on plutonium are the spins alone, without the orbital moments that spin–orbit coupling brings. The real moments on plutonium, and their order, may be quite different, or they may vanish."]}, "run_times": {"this_property": ["HSE06 single point with band energies, 2 runs (24 atoms, 12 k-points, bands at 8 k-points, spin-polarised): 26 to 35 min each on 32 vCPUs (Intel Xeon).", "PBEsol+U single point, 2 runs (24 atoms, 6 k-points, spin-polarised): 14 s to 1.7 min each on 4 vCPUs.", "PBEsol+U search for the lowest filling of the orbitals (24 atoms, 6 k-points, spin-polarised, light settings): 2.9 min on 4 vCPUs (Intel Xeon).", "Together these used 33 vCPU-hours."]}}